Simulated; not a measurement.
{"formula": "AlAsTe", "space_group": "Pca2_1", "property": "lattice thermal conductivity", "of": {"temperature_K": 600}, "method": {"name": "the phonons' Boltzmann equation with three-phonon, four-phonon and isotope scattering, and wave-like tunnelling between branches, on forces from r²SCAN", "program": "The DFT code, phono3py 4.13 and FourPhonon 1.3, with our own scripts for the force constants", "known_error": "In our test of r²SCAN near 300 K on 44 crystals that are bonded in three dimensions, it lay typically 13% above single crystals' measured values and 50% above polycrystals', and one in ten was off by a factor of 2."}, "notes": ["The crystal is taken as perfectly ordered, and any mixing of its elements on one kind of site, as in a solid solution, would usually lower the conductivity, and greatly if their masses differ widely.", "The conductivity is a mean over directions, for the perfect lattice as it is at 0 K, whether or not that survives to this temperature.", "The force constants were fitted to the forces in 118 randomly displaced supercells, with Born charges found by perturbation theory with r²SCAN.", "The strongest bonds set the cubic forces' share, which says little of a loosely held atom.", "The carriers' medians are weighted by the heat that each mode carries, and that of the free path needn't be the product of the other two. These medians follow whichever modes still carry the heat, so more scattering can raise them.", "Branches are counted from the lowest at each wavevector.", "The phonons' mesh has 729 wavevectors, and a listed mode's share of the heat is that of all its equivalent wavevectors together. The modes nearest Γ also stand for the longer waves that the mesh misses, so their shares, and those of the lowest frequencies, depend on the mesh. The four-phonon rates are sampled at random, so the lifetime and share of a mode that is scattered mostly that way can be far off.", "Tunnelling between branches is in the conductivity, and is left out of the shares of the heat and of the medians.", "Wavevectors q are in the reciprocal axes of the conventional cell.", "The values leave out spin–orbit coupling."], "caution": "The crystal's structure or ground state is in some doubt; see the notes after the results.", "structure": {"cell": {"a": 6.513, "b": 6.558, "c": 6.497}, "sites": [["Al", "4a", 0.0191, 0.2137, 0], ["As", "4a", 0.1166, 0.1305, 0.3746], ["Te", "4a", 0.1126, 0.64, 0.1042]], "relaxed_in": "r²SCAN", "starting_structure": "a calculated one from the Alexandria database"}, "values": {"conductivity_W_per_m_K": 2.6, "conductivity_by_axis_W_per_m_K": {"a": 2.7, "b": 2.2, "c": 2.8}, "isotopically_pure_conductivity_W_per_m_K": 2.6, "conductivity_in_100_nm_grains_W_per_m_K": 2.1, "conductivity_by_axis_within_one_100_nm_grain_W_per_m_K": {"a": 2.2, "b": 1.7, "c": 2.3}, "frequency_below_which_heat_is_carried_in_100_nm_grains_cm-1": {"50%": 66, "90%": 104}, "percent_of_heat_by_the_lowest_three_branches_in_100_nm_grains": 70, "lattice_thermal_diffusivity_mm2_per_s": 1.5, "isochoric_heat_capacity_MJ_per_m3_K": 1.76, "heat_carriers": {"median_free_path_nm": 18, "median_speed_km_per_s": 2.4, "median_lifetime_ps": 8.1, "percent_of_heat_capacity_that_carries_half_the_heat": 1.9}, "frequency_below_which_heat_is_carried_cm-1": {"50%": 63, "90%": 99}, "percent_of_heat_by_frequency_cm-1": {"0 to 20": 8, "20 to 40": 18, "40 to 60": 20, "60 to 80": 30, "80 to 100": 15, "100 to 120": 5, "over 120": 4}, "percent_of_heat_by_branch": {"1": 17, "2": 32, "3": 25, "4": 7, "5": 3, "6": 2, "7 to 36": 14}, "modes_that_carry_the_most_heat": [{"branch": 3, "at": "q = (1/9, 1/9, 1/9)", "equivalent_wavevectors": 8, "frequency_cm-1": 48, "speed_km_per_s": 4.6, "lifetime_ps": 11, "percent_of_heat": 2.4}, {"branch": 2, "at": "q = (0, 1/9, 0)", "equivalent_wavevectors": 2, "frequency_cm-1": 17, "speed_km_per_s": 3.0, "lifetime_ps": 56, "percent_of_heat": 1.6}, {"branch": 3, "at": "q = (1/9, 1/9, 2/9)", "equivalent_wavevectors": 8, "frequency_cm-1": 65, "speed_km_per_s": 4.1, "lifetime_ps": 10, "percent_of_heat": 1.5}, {"branch": 3, "at": "q = (2/9, 1/9, 1/9)", "equivalent_wavevectors": 8, "frequency_cm-1": 65, "speed_km_per_s": 4.1, "lifetime_ps": 10, "percent_of_heat": 1.4}, {"branch": 3, "at": "q = (1/9, 0, 1/9)", "equivalent_wavevectors": 4, "frequency_cm-1": 39, "speed_km_per_s": 4.6, "lifetime_ps": 12, "percent_of_heat": 1.4}, {"branch": 1, "at": "q = (1/9, 0, 0)", "equivalent_wavevectors": 2, "frequency_cm-1": 18, "speed_km_per_s": 3.0, "lifetime_ps": 44, "percent_of_heat": 1.3}, {"branch": 2, "at": "q = (1/9, 0, 0)", "equivalent_wavevectors": 2, "frequency_cm-1": 18, "speed_km_per_s": 3.1, "lifetime_ps": 40, "percent_of_heat": 1.2}, {"branch": 2, "at": "q = (0, 1/9, 1/9)", "equivalent_wavevectors": 4, "frequency_cm-1": 25, "speed_km_per_s": 3.0, "lifetime_ps": 25, "percent_of_heat": 1.2}], "heat_capacity_weighted_anharmonic_linewidth_percent_of_frequency": 3.2, "cubic_forces_at_classical_thermal_displacements_percent_of_harmonic": 23, "four_phonon_percent_of_heat_carrying_phonons_scattering": 16, "tunnelling_percent_of_conductivity": 8}, "ground_state": {"method": "r²SCAN", "program": "dft", "energy_above_hull_meV_per_atom": 97, "magnetic_order": "none"}, "notes_on_the_results": {"notes": ["The conductivity would be 20% higher without four-phonon scattering, and 1% lower in the relaxation-time approximation.", "Our own correction for the longest sound waves, which phono3py's mesh samples poorly, gives 8% of the conductivity.", "The grains' walls are taken to scatter every phonon. The conductivity in grains includes 0.20 W/(m K) of tunnelling, which was calculated again with the walls' scattering added to the modes' widths. The values by axis within one grain include tunnelling.", "Tunnelling isn't calculated again for the mean values without four-phonon scattering and with one isotope of each element, but is held at 0.19 W/(m K).", "By the fitted force constants, the lowest optical mode at Γ is 89 cm⁻¹, moving the atoms mostly along c, with 68% of its kinetic energy on Te and 23% on As; and the lowest mode of the waves that double the cell, at q = (0, 1/2, 0), is 63 cm⁻¹, moving the atoms mostly along c, with 47% of its kinetic energy on Te, 39% on As and 14% on Al. A mode can be low because its atoms are heavy, so these shares needn't show which atom is held most loosely.", "A separate calculation of its harmonic spectrum, by frozen waves, found no imaginary mode at its own wavevectors.", "The remaining notes are on the crystal's structure and ground state.", "Without spin–orbit coupling, a narrow gap in r²SCAN of a compound of Sb, Te, Hg or Tl can be too wide as well as too narrow."]}, "run_times": {"this_property": ["Drawing of randomly displaced supercells: 2 s on 4 vCPUs (AMD EPYC).", "r²SCAN single point, 90 runs: from 9 s (36 atoms, 12 k-points) to 40 s (60 atoms, 12 k-points) on 16 vCPUs, summing to 27 min.", "r²SCAN single point, 32 runs: from 18 s to 78 s (both of those: 48 atoms, 4 k-points) on 4 vCPUs (Intel Xeon), summing to 21 min.", "r²SCAN DFPT permittivity and Born charges with their ground state (12 atoms, 96 k-points, 7×7×7 k-mesh for the density and further k-points of its own for the field's response): 85 s on 16 vCPUs (Intel Xeon).", "phono3py and FourPhonon, phonon Boltzmann transport with three-phonon scattering and randomly sampled four-phonon processes, after a fit of force constants to given forces (12 atoms, 729 three-phonon q-points): 4.8 min on 16 vCPUs (AMD EPYC).", "Together these used 10 vCPU-hours."]}}